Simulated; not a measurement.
{"formula": "PbZnUO5", "space_group": "C2/c", "property": "relaxed structure and formation energy", "method": {"name": "r²SCAN", "program": "dft", "known_error": "On compounds of Pa to Cm in our tests, with or without rVV10, it missed over 50 measured formation enthalpies by 0.07 to 0.08 eV per atom and 147 volumes by 2.2% on average. Its competing phases and elements may have used any of our builds. Put on one zero, their energies agreed within 0.13 meV per atom in nine of ten, but about one magnetic run in fifty ended in another state."}, "notes": ["A learned potential took the relaxation's first steps, and DFT finished it. No distortion of lower symmetry was looked for, except any that an order of spins or orbitals brings, so the crystal may be unstable against one.", "The values with spin–orbit coupling rest on a further run, with no atom moved. All the others leave it out. With Pa to Cm we haven't tested the coupling's effect on the formation energy against measurement, and it can differ much between functionals and between programs.", "The hull is built from a list of measured and predicted phases of these elements, in the same method. Most of those were relaxed by a learned potential and then loosely by DFT, which in a few left the potential's cell as it was.", "In our tests the cohesive energies of Th to Cm missed by up to 1 eV per atom.", "Without spin–orbit coupling, which lowers free atoms of Tl, Pb, Bi and Po, the cohesive energy is too high.", "A label such as O1 counts that element's sites, in the structure's order.", "The formation energy is relative to fcc Pb, hcp Zn, α-U and O₂ molecules.", "Our list of phases has no other structure of this formula, so none was compared.", "Uranium has no stable isotope, so this crystal is radioactive.", "Where empty 5f levels set the gap, that in r²SCAN can be far narrower than a hybrid functional's, and we haven't tested it against measurement.", "With spin–orbit coupling a gap in r²SCAN is usually too narrow, so it needn't be nearer the real one than the gap without."], "structure": {"cell": {"a": 7.132, "b": 9.689, "c": 8.042, "beta": 115.28}, "sites": [["Pb", "4e", 0, 0.3236, 0.25], ["Zn", "4e", 0, 0.6896, 0.25], ["U", "4a", 0, 0, 0], ["O", "4e", 0, 0.0773, 0.25], ["O", "8f", 0.1028, 0.1999, 0.6044], ["O", "8f", 0.2052, 0.4424, 0.9132]], "relaxed_in": "r²SCAN", "before_relaxation": {"source": "a calculated one from the Alexandria database", "space_group": "C2/c", "cell": {"a": 7.265, "b": 9.791, "c": 8.138, "beta": 115.99}, "sites": [["Pb", "4e", 0, 0.322, 0.25], ["Zn", "4e", 0, 0.6897, 0.25], ["U", "4a", 0, 0, 0], ["O", "4e", 0, 0.0735, 0.25], ["O", "8f", 0.1, 0.2, 0.6021], ["O", "8f", 0.2058, 0.4452, 0.9089]]}}, "values": {"formation_energy_eV_per_atom": -2.365, "energy_above_hull_meV_per_atom": 47, "cohesive_energy_eV_per_atom": 5.36, "band_gap_eV": 2.11, "gap_is_direct": false, "least_direct_gap_eV": 2.2, "density_g_per_cm3": 7.81, "volume_Å3_per_atom": 15.7, "magnetic_order": "none", "formation_energy_with_spin_orbit_eV_per_atom": -2.354, "band_gap_with_spin_orbit_eV": 1.83, "least_direct_gap_with_spin_orbit_eV": 1.9, "dimensions_of_bonding": 3, "is_polar": false, "nearest_neighbours_Å": {"Zn–O": 1.95, "U–O": 1.99, "Pb–O": 2.39}, "neighbours": {"Pb": "7 O at 2.39 to 2.88 Å", "Zn": "4 O (2 at 1.95 and 2 at 1.96 Å) [ZnO₄ tetrahedron, angles 99 to 113°]", "U": "6 O (2 at 1.99, 2 at 2.11 and 2 at 2.15 Å) [UO₆ octahedron, angles 85 to 95°]", "O1": "2 U at 2.15 Å (139° apart) and 1 Pb at 2.39 Å", "O2": "1 Zn at 1.95 Å, 1 U at 2.11 Å and 2 Pb at 2.57 and 2.88 Å", "O3": "1 Zn at 1.96 Å, 1 U at 1.99 Å and 1 Pb at 2.71 Å"}, "shortest_distances_of_other_pairs_Å": {"Pb–Zn": 3.55, "Zn–U": 3.62, "Pb–U": 3.68}, "lowest_mixture_of_other_formulas": [{"formula": "PbUO4", "space_group": "Pbcm", "share_of_atoms": 0.75, "formation_energy_eV_per_atom": -2.671, "structure_is_from": "the Materials Project"}, {"formula": "ZnO", "space_group": "P6_3mc", "share_of_atoms": 0.25, "formation_energy_eV_per_atom": -1.636, "structure_is_from": "the Materials Project"}], "energy_above_that_mixture_meV_per_atom": 47}, "notes_on_the_results": {"notes": ["Through its 7 O, Pb shares edges with 2 Pb, 1 Zn and 4 U, and corners with 4 Zn. Through its 4 O, Zn shares an edge with 1 Pb, and corners with 4 Pb and 4 U. Through its 6 O, U shares edges with 4 Pb, and corners with 4 Zn and 2 U (U–O–U 139°).", "No moments survive from a start with parallel spins.", "The band gap is indirect, from the zone-boundary point k = (0.5, 0.5, −0.5) to Γ. The least direct gap lies at the zone-boundary point k = (0.5, 0.5, −0.5). Here k is in the reciprocal axes of the conventional cell."]}, "run_times": {"relaxation_and_ground_state": ["The learned potential PET-OMat, first guess at the structure, which DFT may not use (16 atoms): 9 s on 4 vCPUs (Intel Xeon).", "r²SCAN single point, 2 runs (16 atoms): 11 s (30 k-points) and 24 s (45 k-points, spin-polarised) on 4 vCPUs (Intel Xeon).", "r²SCAN single point (16 atoms, 180 k-points): 30 s on 16 vCPUs (Intel Xeon).", "r²SCAN relaxation (16 atoms, 45 k-points, 11 steps): 62 s on 16 vCPUs (Intel Xeon).", "r²SCAN single point with band energies, 2 runs (16 atoms, 45 k-points): 15 s (bands at 52 k-points) and 16 s (bands at 109 k-points) on 16 vCPUs (Intel Xeon).", "r²SCAN+SOC single point with band energies, 2 runs (16 atoms, 30 k-points): 12 s (with a search for the band edges over many further k-points) and 23 s (bands at 11 k-points) on 16 vCPUs.", "Together these used 45 vCPU-minutes."]}}